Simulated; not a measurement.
{"formula": "BaCaAu2", "space_group": "P4/mmm", "property": "Mössbauer parameters", "of": {"nucleus": "197Au"}, "method": {"name": "r²SCAN", "program": "dft", "known_error": "Those of linear gold(I) were 11 to 38% too small, and those of square-planar gold(III) up to 1.9 mm/s off, most of all where the measured one is near zero."}, "notes": ["Spin–orbit coupling is left out, which can move the gradients at and beside Au. In our tests it moved some heavy elements' by next to nothing, and Bi's in Bi₂Se₃ by over half.", "The line was fitted to shifts from −1.47 to +2.45 mm/s, so one outside that range may be further off."], "values": {"sites": {"Au": {"isomer_shift_mm_per_s": null, "quadrupole_splitting_mm_per_s": -0.49, "Vzz_1e21_V_per_m2": -4.6, "asymmetry": 0, "Vzz_axis": "along c (towards a neighbouring Au)"}}}, "structure": {"cell": {"a": 3.824, "c": 7.498}, "sites": [["Ba", "1a", 0, 0, 0], ["Ca", "1b", 0, 0, 0.5], ["Au", "2h", 0.5, 0.5, 0.2934]], "relaxed_in": "r²SCAN", "starting_structure": "a calculated one from the Alexandria database"}, "ground_state": {"method": "r²SCAN", "program": "dft", "energy_above_hull_meV_per_atom": 45, "magnetic_order": "none"}, "notes_on_the_results": {"notes": ["The parameters are for atoms at rest. Velocities are for the γ ray of 77.3 keV. The splitting has the sign of eQVzz, for the ground level's tabulated quadrupole moment Q of +547 mb (Stone, IAEA, INDC(NDS)-0833, 2021).", "At Au the isomer shift comes out as +6.71 mm/s.", "By Löwdin's projections in the DFT code, Au's d orbitals hold 9.72 electrons, and dxy + dx²−y² − (dxz + dyz)/2 − dz² is +0.01, with z along the axis of Vzz. These counts move charge from anions to cations, so they compare only between sites with like neighbours, and to about 0.03 electron. A positive imbalance makes Vzz more positive, but uneven p orbitals, which aren't counted, often outweigh it.", "The isomer shift is against a source in Pt, from the density at the nucleus by a straight line that is fitted to the measured shifts of 12 sites. It misses those by nearly a fifth of their range, so the shift isn't given as a value."]}, "run_times": {"this_property": ["r²SCAN single point with electric field gradients (4 atoms, 9,000 k-points): 91 s on 4 vCPUs (Intel Xeon).", "r²SCAN single point with electric field gradients on a coarser k-mesh as a check (4 atoms, 3,584 k-points): 16 s on 4 vCPUs (AMD EPYC).", "r²SCAN single point (4 atoms, 1,960 k-points): 27 s on 4 vCPUs (AMD EPYC).", "Together these used 8.9 vCPU-minutes."]}}